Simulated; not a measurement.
{"formula": "Mn4GaGe3", "space_group": "R3", "property": "magnetic moments under pressure", "method": {"name": "r²SCAN, from cells of slightly less and more volume with the shape and atoms relaxed, at 0 K", "program": "dft", "known_error": "In our tests of r²SCAN on three strongly magnetic metals, the net moment's fall with pressure was within 12% of the measured one in two of them, but three times too small in YFe₂, and in 29 crystals whose d ln m/d ln V was 1 or more, another meta-GGA found no magnetic order in half, and typically differed by a factor of two in the rest."}, "notes": ["r²SCAN can give V, Cr or Mn moments that are too large, or that the real metal lacks, and may then make it far too soft. In one test, on ten metals in which a third or more of the atoms were of those elements and had at least 1 μB, three bulk moduli were 24 to 43% below the measured ones, and the rest within 18%.", "The remaining notes are on the crystal's structure and ground state.", "r²SCAN can give a metal moments that are too large, or that the real one lacks, and can choose the wrong order.", "r²SCAN's large moments on Mn made several metals' volumes over 5% too large in our tests."], "caution": "The crystal's structure or ground state is in some doubt; see the notes after the results.", "values": {"log_moment_slope_with_log_volume": 1.11, "hydrostatic_bulk_modulus_GPa": 77.8}, "structure": {"cell": {"a": 6.872, "c": 8.487}, "sites": [["Mn", "3a", 0, 0, 0], ["Mn", "9b", 0.0182, 0.2605, 0.4737], ["Ga", "3a", 0, 0, 0.6994], ["Ge", "9b", 0.0978, 0.7081, 0.9062]], "relaxed_in": "r²SCAN", "starting_structure": "a guess, made by putting other elements into another crystal's structure, and relaxing or resizing it with learned potentials"}, "ground_state": {"method": "r²SCAN", "program": "dft", "energy_above_hull_meV_per_atom": 90, "magnetic_order": "antiferromagnetic"}, "notes_on_the_results": {"notes": ["With 2% less and more volume (steps of 0.02 in ln V), and the shape and atoms relaxed, in the same magnetic order, the pressure changes by +1.65 and −1.47 GPa, which is a bulk modulus of 77.8 GPa. Each 1% of volume changes a by 0.33% and c by 0.33%.", "The integral of the spin density's size, which is 1.81 μB per atom, changes by −2.24% when squeezed and by +2.19% when stretched, so d ln m/d ln V is 1.11.", "The remaining notes are on the crystal's structure and ground state.", "In its magnetic order, a distortion strains the crystal by up to 1.5% and shifts atoms by up to 0.05 Å, which is averaged out in the structure that is given."]}, "run_times": {"this_property": ["r²SCAN relaxation in a fixed cell, 11 runs (16 atoms, 384 k-points, spin-polarised): from 2.0 min (2 steps) to 7.3 min (4 steps) on 16 vCPUs, summing to 38 min."]}}